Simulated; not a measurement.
{"film": "amorphous In–Zn oxide (In:Zn = 5:1)", "defect": "one added H", "method": "Plane-wave PAW DFT in VASP 6.6.1, with the potentials In_d, Ga_d_GW, Zn, O and H, at 450 eV, in a periodic amorphous cell of about 72 metal atoms, made self-consistent at the one k-point (¼, ¼, ¼). Each run begins with a rough one in PBEsol, which in a charged cell gives a BRMIX warning, as it starts from neutral atoms. Every run is a single point at a structure that r²SCAN relaxed in our DFT code, in a cell that a learned potential had quenched. A defect's structure is a minimum from a search about one site. It needn't be the lowest there, nor its charge the stable one. The cell has one defect for about 100 O, and a uniform background cancels any charge. Its O are matched to the perfect film's by the least movement, which also names any vacant site, and a distance from the defect is from the nearest of that site and its H. r²SCAN and LAK are meta-GGAs, and HSE06 is a screened hybrid. A quadrupole coupling, as NMR sees it, is C_Q = eQV_zz/h, where V_zz is the largest principal value in size of the electric field gradient at the nucleus, with the atoms at rest and no spin. η is that tensor's asymmetry, from 0 to 1, and near 1 the sign of C_Q means little. Q is 2.85783 for ²H, −25.58 for ¹⁷O, 772 for ¹¹⁵In, 107 for ⁷¹Ga and 122 for ⁶⁷Zn, in mb (Pyykkö, Mol. Phys. 116, 1328, 2018), the last good to 8%. The cores are frozen, so their polarisation is left out. The atoms described are any H, any hydroxyl's O, the nearest metal to any H on metal and, where electrons are trapped, the nearby metal or pair of metals whose spheres gain most s electrons in r²SCAN. Beside an H, those must also match the metals that hold the electrons in our DFT code. If that leaves no O or no metal, the most changed one is added, which is that within 4 Å whose 1s level the defect moves most, up or down. In, Ga and Zn count as bonded to O within 2.65, 2.35 and 2.5 Å, and to H within 2.45, 2.2 and 2.25, and H to O within 1.3.", "film's_making": "The film is modelled by 7 cubic, periodic and stoichiometric cells of 174 atoms, with no surface and no hydrogen of their own. A learned potential cooled each from a melt, at 30 K/ps from 1,900 to 700 K, at no pressure. Most compositions were cooled more slowly, but those like this one then tend to crystallise. 1 more of this film's cells was dropped for beginning to crystallise. r²SCAN relaxed the cells to zero pressure, though a cube keeps a shear stress of about 1 GPa, and aged them: it put a vacancy (neutral, and +2) or a proton at each O, or a hydride beside each metal atom, relaxed, undid that and relaxed again, and kept any form that was over 0.04 eV lower with no O–O or metal–metal bond. A wider search can still find lower ones. A sputtered or ALD film isn't made so, and its structure may differ.", "known_errors": "Against PySCF's r²SCAN with all electrons in 11 small molecules, the gradients at In, Ga and Zn were on average 10 to 12% too small with the usual potentials, and 2 to 4% with semicore ones, which free the next s and p shells. With either they were about 4% too small at O, and 3% too large at H. In four cells of amorphous InGaZnO₄, semicore potentials raised In's by 10%, Ga's by 9% and Zn's by 4%. No value here is corrected for that. In five defects' cells with the usual potentials, a cutoff of 600 eV or four k-points moved an element's in r²SCAN by under 1% on average. No larger cell was tried, and no second code has repeated a film.", "lab_check": "Against seven measured couplings of Zn, Ga and O in crystalline oxides and hydroxides, r²SCAN's median miss was 20%, which misses our bar of 15%, LAK's 20% and HSE06's 18%. r²SCAN's were 20 to 26% too small at three Ga, 43% at the one Zn, and up to 17% too large at three O. With semicore potentials, which we tried afterwards, its median miss was 18%. We found none at In or H, or in a film.", "series": "Quadrupole couplings: added H atoms in amorphous In–Zn oxide (In:Zn = 5:1)", "cell": {"name": "cell 2, site 81", "atoms_with_no_defect": "In60 Zn12 O102", "side_Å": 13.31, "film's_density_g/cm³": 6.63}, "charge": "+1", "hydrogen_is": "a hydroxyl", "atoms_within_4_Å_of_the_defect_or_described_below,_by_their_numbers_in_this_cell,_xyz_in_Å": "H 174: 0.00 0.00 0.00; O 141: -0.63 -0.53 -0.53; O 81: 1.08 1.14 1.25; O 120: 1.49 0.84 -1.63; In 47: -2.31 0.56 0.54; In 30: 2.50 0.16 0.07; O 97: -1.32 2.18 -0.61; In 2: -0.50 1.09 -2.34; O 132: -1.47 -0.02 2.32; In 24: -0.02 -2.80 -0.14; O 93: 2.12 -1.86 0.64; In 57: 0.38 0.69 3.16; O 125: -2.12 -2.71 0.05; In 17: 0.13 3.56 0.23; O 98: 0.70 -2.75 -2.21; In 42: 1.95 -1.07 -2.84; O 169: -0.22 -3.04 2.02; Zn 61: -2.86 -1.87 -1.47; O 74: 0.15 -0.48 -3.78; O 131: -3.77 -0.27 -0.77; In 4: 1.85 -2.23 2.68; In 10: -1.66 -1.92 3.07", "about_this_form": ["A wider search in r²SCAN has since found a lower form at this site and charge."], "nuclei": [{"nucleus": "²H of atom 174", "is": "a hydroxyl's H", "neighbours_(and_how_many_O_each_metal_has)": "nearest O at 0.976 and 2.01 Å; its O has In at 2.27 Å (5 O), In at 2.39 Å (6 O), In at 2.43 Å (6 O)", "C_Q_MHz": {"r²SCAN": 0.264, "LAK": 0.263, "HSE06": 0.266}, "η": {"r²SCAN": 0.06, "LAK": 0.06, "HSE06": 0.06}}, {"nucleus": "¹⁷O of atom 141", "is": "a hydroxyl's O", "neighbours_(and_how_many_O_each_metal_has)": "In at 2.27 Å (5 O), In at 2.39 Å (6 O), In at 2.43 Å (6 O); H at 0.976 Å", "from_the_defect_Å": 0.98, "in_the_perfect_film": "Zn at 2.08 Å (4 O), In at 2.18 Å (5 O), In at 2.20 Å (6 O), In at 2.35 Å (6 O)", "moved_from_there_Å": 0.37, "in_the_perfect_film_in_r²SCAN": {"C_Q_MHz": 2.23, "η": 0.99}, "C_Q_MHz": {"r²SCAN": -5.72, "LAK": -6.09, "HSE06": -5.66}, "η": {"r²SCAN": 0.53, "LAK": 0.47, "HSE06": 0.55}}, {"nucleus": "⁶⁷Zn of atom 61", "is": "the most changed metal within 4 Å", "neighbours": "O at 1.84, 1.88 and 1.97 Å; nearest metal In at 3.20 Å", "from_the_defect_Å": 3.71, "in_the_perfect_film": "O at 1.87, 1.95, 2.01 and 2.08 Å; nearest metal In at 2.97 Å", "moved_from_there_Å": 0.37, "in_the_perfect_film_in_r²SCAN": {"C_Q_MHz": -23.6, "η": 1.0}, "C_Q_MHz": {"r²SCAN": 55.4, "LAK": 56.2, "HSE06": 55.8}, "η": {"r²SCAN": 0.39, "LAK": 0.38, "HSE06": 0.42}}], "other_atoms_within_4_Å": {"columns": "the atom (and its neighbours), its distance from the defect in Å, C_Q in MHz in the perfect film in r²SCAN, the same here in r²SCAN, LAK and HSE06, and η here in r²SCAN", "rows": ["O 81 (In3) 2.01 -1.87 -2.11 -1.92 -2.28 0.69", "O 120 (In3Zn) 2.37 -2.41 -2.80 -2.60 -2.98 0.72", "In 47 (5 O) 2.44 179 170 168 177 0.89", "In 30 (5 O) 2.51 144 137 136 144 0.82", "O 97 (In4) 2.62 1.46 1.63 1.43 1.80 0.72", "In 2 (6 O) 2.63 -211 296 294 311 0.72", "O 132 (In3) 2.75 5.23 5.29 4.92 5.57 0.33", "In 24 (6 O) 2.80 226 246 243 260 0.63", "O 93 (In4) 2.89 -1.05 -1.39 -1.23 -1.55 0.24", "In 57 (5 O) 3.26 -58 79 77 84 0.32", "O 125 (In2Zn) 3.44 -3.68 4.25 3.89 4.53 0.61", "In 17 (5 O) 3.57 242 258 255 274 0.60", "O 98 (In3Zn) 3.59 1.83 1.77 1.69 1.92 0.52", "In 42 (6 O) 3.61 -95 -100 -100 -105 0.56", "O 169 (In4) 3.65 -2.99 -2.97 -2.83 -3.11 0.89", "O 74 (In3Zn) 3.81 -1.28 -1.20 -1.17 -1.22 0.84", "O 131 (In3Zn) 3.85 1.98 2.37 2.30 2.47 0.58", "In 4 (5 O) 3.94 88 84 83 89 0.42", "In 10 (6 O, was 5 O) 3.98 289 256 254 268 0.38"]}, "run_times": ["r²SCAN ground state, with core levels and field gradients, in VASP, 2 runs (174 to 175 atoms): 474 to 627 s each on 16 vCPUs (AMD EPYC, Intel Xeon).", "LAK ground state, with core levels and field gradients, in VASP (175 atoms): 873 s on 16 vCPUs (AMD EPYC).", "HSE06 ground state, with core levels and field gradients, in VASP (175 atoms): 2,804 s on 16 vCPUs (AMD EPYC)."]}